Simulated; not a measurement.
{"formula": "Y3RuBi", "space_group": "P2_1/m", "property": "electric field gradients and quadrupole couplings", "method": {"name": "r²SCAN+rVV10", "program": "dft", "known_error": "In our tests on 74 crystals, none a known magnet or with a U, 83 quadrupole couplings lay typically 10% from the measured ones, but small ones can be far off, and in four salts with nearly degenerate d orbitals Fe's Mössbauer splittings were mostly 1.6 to 3 times too large."}, "notes": ["The gradients are for atoms at rest. Vzz is the tensor's principal value of largest size. A coupling is the size of eQVzz/h, for the isotope's tabulated quadrupole moment Q (Stone, IAEA, INDC(NDS)-0833, 2021, and for Bi arXiv:2503.19488). A site's number counts its element's sites in the structure's order. The gradients are calculated with harder PAW data than usual, which can change the gradients at elements other than Bi by about a tenth.", "Spin–orbit coupling is left out, which can move the gradients at and beside Bi. In our tests it moved some heavy elements' by next to nothing, and Bi's in Bi₂Se₃ by over half.", "The gradients are those of the magnetic state, whose order, uneven filling of the orbitals or slight distortion can give a site a gradient or an asymmetry that the structure's symmetry forbids. Where it makes a site's atoms differ, the largest is given. An NQR line leaves out the hyperfine field of that order, which would split it."], "caution": "Some of these results are doubtful; see the notes after them.", "values": {"sites": {"Y1": {"Vzz_1e21_V_per_m2": 7.29, "asymmetry": 0.42}, "Y2": {"Vzz_1e21_V_per_m2": 6.07, "asymmetry": 0.89}, "Y3": {"Vzz_1e21_V_per_m2": -2.34, "asymmetry": 0.62}, "Ru": {"Vzz_1e21_V_per_m2": -6.23, "asymmetry": 0.43, "isotope": "101Ru", "quadrupole_coupling_size_MHz": 69.3, "highest_NQR_line_MHz": 20.1}, "Bi": {"Vzz_1e21_V_per_m2": 21.1, "asymmetry": 0.76, "Vzz_axis": "at 73° to its shortest bond (to Y)", "isotope": "209Bi", "quadrupole_coupling_size_MHz": 215, "highest_NQR_line_MHz": 34.1}}}, "structure": {"cell": {"a": 8.122, "b": 4.3, "c": 8.433, "beta": 113.03}, "sites": [["Y", "2e", 0.0367, 0.25, 0.2382], ["Y", "2e", 0.3328, 0.25, 0.9229], ["Y", "2e", 0.6793, 0.25, 0.4081], ["Ru", "2e", 0.0767, 0.25, 0.6021], ["Bi", "2e", 0.671, 0.25, 0.7952]], "relaxed_in": "r²SCAN+rVV10", "starting_structure": "a calculated one from the Alexandria database"}, "ground_state": {"method": "r²SCAN+rVV10", "program": "dft", "energy_above_hull_meV_per_atom": 88, "magnetic_order": "ferromagnetic", "kind_of_order_is_decided_in_this_method": false}, "notes_on_the_results": {"notes": ["By Löwdin's projections, Bi's p orbital along the axis of Vzz holds 1.30 electrons, and the two across it 1.32 each on average. These counts move charge from anions to cations, so they compare only between sites with like neighbours, and to about 0.03 electron. In our tests an imbalance of under 0.2 electron followed the gradient poorly.", "At Y1, Y2, Y3 and Ru, a coarser mesh of k-points may change the gradient by up to a quarter, or by 0.04 × 10²¹ V/m² where it is small.", "Where the asymmetry is near 1, Vzz's sign and axis say little.", "The remaining notes are on the crystal's structure and ground state.", "The magnetic order is undecided, since a rougher run with opposed spins, which are slight within the atomic spheres, ended near or below parallel spins and wasn't followed up. DFT often gives a metal weak moments that the real one lacks, so this one's may not be real."]}, "run_times": {"this_property": ["r²SCAN+rVV10 single point with electric field gradients, 2 runs (10 atoms, spin-polarised, 800 eV cutoff): 6.6 min (704 k-points) and 27 min (1,440 k-points) on 16 vCPUs (Intel Xeon).", "r²SCAN+rVV10 single point (10 atoms, 336 k-points, spin-polarised): 74 s on 16 vCPUs (Intel Xeon).", "Together these used 9.4 vCPU-hours."]}}